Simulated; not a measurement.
{"formula": "ZrNiSn", "space_group": "F-43m", "property": "an insulator's band gap by Slater's half-occupation idea, a semilocal stand-in for GW", "method": {"name": "the DFT-1/2 method, starting from the crystal as relaxed in r²SCAN", "program": "VASP 6.6.1; Quantum ESPRESSO 7.5 for the free atoms' tabulated potentials", "run_in": "PBEsol-1/2", "in_general": "Ferreira, Marques and Teles's method (2008) adds to PBEsol the change in an atom's potential on losing half an electron, cut off to give the widest gap. It is self-consistent, without spin–orbit coupling. Against Tran and Blaha's measured gaps (2017), ours average 0.3 eV too wide for 32 semiconductors (at worst 1.0), and too narrow for five wide-gap oxides (0.5), seven wide-gap halides (1.0), and copper(I) oxide and halides (0.9). Quantum ESPRESSO's atomic code gives that change in the potential, and VASP the levels. Our own scripts trim the change, add it to the PAW data, choose the shells and radii, and find the band edges.", "caveats": ["Its base functional and its rule for d shells were kept here partly because the alternatives overshot measured gaps further, and this crystal may have been among those compared."]}, "structure": {"cell": {"a": 6.114}, "sites": [["Zr", "4a", 0, 0, 0], ["Ni", "4c", 0.25, 0.25, 0.25], ["Sn", "4b", 0.5, 0.5, 0.5]], "relaxed_in": "r²SCAN", "starting_structure": "a calculated one from the Materials Project"}, "values": {"band_gap_in_PBEsol-1/2_in_eV": 0.88, "excess_of_the_least_direct_gap_over_the_band_gap_in_PBEsol-1/2_in_eV": 0.52}, "notes_on_the_results": {"notes": ["Band gap in PBEsol-1/2, by VASP, on the structure that r²SCAN gave: 0.88 eV, indirect, from Γ to X. The least direct gap is 1.41 eV, at X.", "In plain PBEsol, the valence top's projection on the atoms' orbitals is 66% Zr d and 18% Ni p. Sn 5p came to hold a quarter of it once another shell had been corrected. Half an electron was taken from each of Zr 4d and Sn 5p.", "The radii were scanned on a coarser k-mesh, where plain PBEsol gives a gap of 0.50 eV. With Zr 4d's potential cut off at 2.02, 2.37 and 2.77 Å, the gap is 0.85, 0.88 and 0.81 eV, against 0.62 without it, so 2.31 Å was taken, at the peak of a curve through those. With Sn 5p's potential cut off at 2.05, 2.40 and 2.81 Å, the gap is 0.83, 0.88 and 0.83 eV, against 0.76 without it, so 2.41 Å was taken, at the peak of a curve through those.", "With the correction, the projection is 66% Zr d and 17% Ni p at the valence top, and 69% Ni d and 22% Zr d at the conduction bottom.", "Band gap in r²SCAN itself, by our DFT code in the ground state: 0.61 eV, indirect, from Γ to X."]}, "run_times": {"this_calculation": ["VASP, PBEsol-1/2 ground state and band-edge search, with the coarser runs that choose the correction (3 atoms, 7×7×7 k-mesh): 99 s on 16 vCPUs (Intel Xeon)."]}}